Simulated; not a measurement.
{"series": "The ions of Pt(O)X, in the gas", "what_changes": "the ligand X", "about": "These values are gathered from the members' own records, and the series may have further members that aren't given here. A pair of members is compared in the methods that have both. The methods disagree on it if two put it in opposite orders, each by more than any stated margin, and it's otherwise too close to tell if one is within that margin. Signs are counted likewise. A percentage is null where the mean size is within the margin. Agreement between methods doesn't show that they're right.", "quantities": [{"quantity": "the vertical ionisation energy, in eV", "methods_and_checks": ["Single points in PySCF, in a triple-zeta basis with diffuse functions (quadruple zeta for CCSD(T)), on ωB97X-D3(BJ) structures, with a shared spin–orbit shift and, unless the value is vertical, zero-point energy. A member may never have been made. The check that follows covers only the members that are marked as within it. On 24 measured vertical ionisation energies of transition metals' compounds (d⁰ and d¹⁰ halides and oxides, metallocenes and two carbonyls), ωB97M-V is off by a mean of 0.22 eV (2.3%), which passes the limit of 5% that was set beforehand, as do its trends."], "members": [{"member": "PtOF (X = F)", "note": "The methods disagree on the spin of PtOF: the doublet is lower in r²SCAN-D4, by up to 0.22 eV. The relaxed PtOF is taken as the quartet in every method. In ωB97M-V, PtOF⁺ at the neutral's structure is a mixture of spins (⟨S²⟩ is 2.33, against 2.00 for a pure triplet), and no energy is corrected for that.", "ωB97M-V": 11.17, "PBE0-D3(BJ)": 11.09, "r²SCAN-D4": 10.82, "B2GP-PLYP-D3(BJ)": 11.52, "CCSD(T)": 11.0}, {"member": "PtOCl (X = Cl)", "note": "The methods disagree on the spin of PtOCl: the quartet is lower in ωB97M-V, by up to 0.03 eV. The relaxed PtOCl is taken as the doublet in every method. In ωB97M-V, PtOCl⁺ at the neutral's structure is a mixture of spins (⟨S²⟩ is 2.23, against 2.00 for a pure triplet), and no energy is corrected for that. Its own record has more doubts.", "ωB97M-V": 10.54, "PBE0-D3(BJ)": 10.46, "r²SCAN-D4": 10.46, "B2GP-PLYP-D3(BJ)": 10.74, "CCSD(T)": 10.63}, {"member": "PtOBr (X = Br)", "note": "The methods disagree on the spin of PtOBr: the quartet is lower in ωB97M-V, by up to 0.02 eV. The relaxed PtOBr is taken as the doublet in every method. In ωB97M-V, PtOBr⁺ at the neutral's structure is a mixture of spins (⟨S²⟩ is 2.34, against 2.00 for a pure triplet), and no energy is corrected for that. Its own record has more doubts.", "ωB97M-V": 10.19, "PBE0-D3(BJ)": 10.11, "r²SCAN-D4": 10.1, "B2GP-PLYP-D3(BJ)": 10.4, "CCSD(T)": 10.28}, {"member": "PtO(OH) (X = OH, hydroxo)", "note": "In ωB97M-V, PtO(OH)⁺ at the neutral's structure is a mixture of spins (⟨S²⟩ is 2.28, against 2.00 for a pure triplet), and no energy is corrected for that. In the reference determinant of CCSD(T), PtO(OH) is a mixture of spins (⟨S²⟩ is 0.99, against 0.75 for a pure doublet), which makes CCSD(T) and B2GP-PLYP-D3(BJ) less sure.", "ωB97M-V": 10.32, "PBE0-D3(BJ)": 10.27, "r²SCAN-D4": 10.32, "B2GP-PLYP-D3(BJ)": 10.72, "CCSD(T)": 10.54}], "agreement": {"margin": 0.05, "all methods": {"on_each_member's_sign": {"agree": 4, "disagree": 0}, "on_each_pair's_order": {"agree": 5, "disagree": 0, "too_close_to_tell": 1}}, "PBE0-D3(BJ) against ωB97M-V": {"on_each_member's_sign": {"agree": 4, "disagree": 0}, "on_each_pair's_order": {"agree": 6, "disagree": 0}, "mean_difference": -0.0725, "mean_absolute_difference_as_percent_of_the_mean_size": 0.7, "mean_absolute_difference_in_changes_between_members_as_percent_of_their_mean_size": 2.8}, "r²SCAN-D4 against ωB97M-V": {"on_each_member's_sign": {"agree": 4, "disagree": 0}, "on_each_pair's_order": {"agree": 6, "disagree": 0}, "mean_difference": -0.13, "mean_absolute_difference_as_percent_of_the_mean_size": 1.2, "mean_absolute_difference_in_changes_between_members_as_percent_of_their_mean_size": 33.5}, "B2GP-PLYP-D3(BJ) against ωB97M-V": {"on_each_member's_sign": {"agree": 4, "disagree": 0}, "on_each_pair's_order": {"agree": 5, "disagree": 0, "too_close_to_tell": 1}, "mean_difference": 0.29, "mean_absolute_difference_as_percent_of_the_mean_size": 2.7, "mean_absolute_difference_in_changes_between_members_as_percent_of_their_mean_size": 23.4}, "CCSD(T) against ωB97M-V": {"on_each_member's_sign": {"agree": 4, "disagree": 0}, "on_each_pair's_order": {"agree": 6, "disagree": 0}, "mean_difference": 0.0575, "mean_absolute_difference_as_percent_of_the_mean_size": 1.4, "mean_absolute_difference_in_changes_between_members_as_percent_of_their_mean_size": 37.0}}}, {"quantity": "the adiabatic ionisation energy, in eV", "methods_and_checks": ["Single points in PySCF, in a triple-zeta basis with diffuse functions (quadruple zeta for CCSD(T)), on ωB97X-D3(BJ) structures, with a shared spin–orbit shift and, unless the value is vertical, zero-point energy. A member may never have been made. Each ion has the lowest form that any start reached. Other isomers weren't searched for, and may lie lower. The check that follows covers only the members that are marked as within it. On 23 measured adiabatic ionisation energies of transition metals' compounds (small oxides, carbonyls, Cp compounds and three monofluorides), ωB97M-V is off by a mean of 0.22 eV (2.9%), which passes the limit of 5% that was set beforehand, as do its trends."], "members": [{"member": "PtOF (X = F)", "note": "The methods disagree on the spin of PtOF: the doublet is lower in r²SCAN-D4, by up to 0.22 eV. The relaxed PtOF is taken as the quartet in every method. In the reference determinant of CCSD(T), PtOF⁺ is a mixture of spins (⟨S²⟩ is 2.18, against 2.00 for a pure triplet), which makes CCSD(T) and B2GP-PLYP-D3(BJ) less sure.", "ωB97M-V": 11.0, "PBE0-D3(BJ)": 10.92, "r²SCAN-D4": 10.69, "B2GP-PLYP-D3(BJ)": 11.17, "CCSD(T)": 10.84}, {"member": "PtOCl (X = Cl)", "note": "The methods disagree on the spin of PtOCl: the quartet is lower in ωB97M-V, by up to 0.03 eV. The relaxed PtOCl is taken as the doublet in every method. In ωB97M-V, PtOCl is a mixture of spins (⟨S²⟩ is 0.93, against 0.75 for a pure doublet), and no energy is corrected for that.", "ωB97M-V": 10.53, "PBE0-D3(BJ)": 10.44, "r²SCAN-D4": 10.43, "B2GP-PLYP-D3(BJ)": 10.43, "CCSD(T)": 10.59}, {"member": "PtOBr (X = Br)", "note": "The methods disagree on the spin of PtOBr: the quartet is lower in ωB97M-V, by up to 0.02 eV. The relaxed PtOBr is taken as the doublet in every method. In ωB97M-V, PtOBr is a mixture of spins (⟨S²⟩ is 0.93, against 0.75 for a pure doublet), and no energy is corrected for that.", "ωB97M-V": 10.21, "PBE0-D3(BJ)": 10.1, "r²SCAN-D4": 10.08, "B2GP-PLYP-D3(BJ)": 10.07, "CCSD(T)": 10.23}, {"member": "PtO(OH) (X = OH, hydroxo)", "note": "ωB97M-V is 0.46 eV from CCSD(T) for this value, so the main value is unsure. The double hybrid lies 0.67 eV outside the other functionals' range for this value. Either side may be wrong, as where one determinant describes a species badly. Its own record has more doubts.", "ωB97M-V": 9.95, "PBE0-D3(BJ)": 9.89, "r²SCAN-D4": 9.72, "B2GP-PLYP-D3(BJ)": 9.05, "CCSD(T)": 9.49}], "agreement": {"margin": 0.05, "all methods": {"on_each_member's_sign": {"agree": 4, "disagree": 0}, "on_each_pair's_order": {"agree": 6, "disagree": 0}}, "PBE0-D3(BJ) against ωB97M-V": {"on_each_member's_sign": {"agree": 4, "disagree": 0}, "on_each_pair's_order": {"agree": 6, "disagree": 0}, "mean_difference": -0.085, "mean_absolute_difference_as_percent_of_the_mean_size": 0.8, "mean_absolute_difference_in_changes_between_members_as_percent_of_their_mean_size": 4.6}, "r²SCAN-D4 against ωB97M-V": {"on_each_member's_sign": {"agree": 4, "disagree": 0}, "on_each_pair's_order": {"agree": 6, "disagree": 0}, "mean_difference": -0.192, "mean_absolute_difference_as_percent_of_the_mean_size": 1.8, "mean_absolute_difference_in_changes_between_members_as_percent_of_their_mean_size": 21.0}, "B2GP-PLYP-D3(BJ) against ωB97M-V": {"on_each_member's_sign": {"agree": 4, "disagree": 0}, "on_each_pair's_order": {"agree": 6, "disagree": 0}, "mean_difference": -0.242, "mean_absolute_difference_as_percent_of_the_mean_size": 3.1, "mean_absolute_difference_in_changes_between_members_as_percent_of_their_mean_size": 93.7}, "CCSD(T) against ωB97M-V": {"on_each_member's_sign": {"agree": 4, "disagree": 0}, "on_each_pair's_order": {"agree": 6, "disagree": 0}, "mean_difference": -0.135, "mean_absolute_difference_as_percent_of_the_mean_size": 1.7, "mean_absolute_difference_in_changes_between_members_as_percent_of_their_mean_size": 50.1}}}, {"quantity": "the adiabatic electron affinity, in eV", "methods_and_checks": ["Single points in PySCF, in a triple-zeta basis with diffuse functions (quadruple zeta for CCSD(T)), on ωB97X-D3(BJ) structures, with a shared spin–orbit shift and, unless the value is vertical, zero-point energy. A member may never have been made. Each ion has the lowest form that any start reached. Other isomers weren't searched for, and may lie lower. The check that follows covers only the members that are marked as within it. On 36 measured adiabatic electron affinities of transition metals' compounds (mostly oxides and carbonyls, with only two halides), ωB97M-V is off by a mean of 0.20 eV (9.8%), which passes the limit of 12% that was set beforehand, as do its trends."], "members": [{"member": "PtOF (X = F)", "note": "The methods disagree on the spin of PtOF: the doublet is lower in r²SCAN-D4, by up to 0.22 eV. The relaxed PtOF is taken as the quartet in every method.", "ωB97M-V": 3.48, "PBE0-D3(BJ)": 3.48, "r²SCAN-D4": 3.63, "B2GP-PLYP-D3(BJ)": 3.74, "CCSD(T)": 3.7}, {"member": "PtOCl (X = Cl)", "note": "The methods disagree on the spin of PtOCl: the quartet is lower in ωB97M-V, by up to 0.03 eV. The relaxed PtOCl is taken as the doublet in every method. In ωB97M-V, PtOCl is a mixture of spins (⟨S²⟩ is 0.93, against 0.75 for a pure doublet), and no energy is corrected for that.", "ωB97M-V": 3.57, "PBE0-D3(BJ)": 3.48, "r²SCAN-D4": 3.38, "B2GP-PLYP-D3(BJ)": 3.76, "CCSD(T)": 3.52}, {"member": "PtOBr (X = Br)", "note": "The methods disagree on the spin of PtOBr: the quartet is lower in ωB97M-V, by up to 0.02 eV. The relaxed PtOBr is taken as the doublet in every method. In ωB97M-V, PtOBr is a mixture of spins (⟨S²⟩ is 0.93, against 0.75 for a pure doublet), and no energy is corrected for that.", "ωB97M-V": 3.58, "PBE0-D3(BJ)": 3.47, "r²SCAN-D4": 3.38, "B2GP-PLYP-D3(BJ)": 3.73, "CCSD(T)": 3.54}, {"member": "PtO(OH) (X = OH, hydroxo)", "note": "In the reference determinant of CCSD(T), PtO(OH) is a mixture of spins (⟨S²⟩ is 0.99, against 0.75 for a pure doublet), which makes CCSD(T) and B2GP-PLYP-D3(BJ) less sure.", "ωB97M-V": 2.88, "PBE0-D3(BJ)": 2.79, "r²SCAN-D4": 2.68, "B2GP-PLYP-D3(BJ)": 2.98, "CCSD(T)": 2.79}], "agreement": {"margin": 0.05, "all methods": {"on_each_member's_sign": {"agree": 4, "disagree": 0}, "on_each_pair's_order": {"agree": 3, "disagree": 2, "too_close_to_tell": 1}}, "PBE0-D3(BJ) against ωB97M-V": {"on_each_member's_sign": {"agree": 4, "disagree": 0}, "on_each_pair's_order": {"agree": 3, "disagree": 0, "too_close_to_tell": 3}, "mean_difference": -0.0725, "mean_absolute_difference_as_percent_of_the_mean_size": 2.1, "mean_absolute_difference_in_changes_between_members_as_percent_of_their_mean_size": 15.1}, "r²SCAN-D4 against ωB97M-V": {"on_each_member's_sign": {"agree": 4, "disagree": 0}, "on_each_pair's_order": {"agree": 3, "disagree": 2, "too_close_to_tell": 1}, "mean_difference": -0.11, "mean_absolute_difference_as_percent_of_the_mean_size": 5.5, "mean_absolute_difference_in_changes_between_members_as_percent_of_their_mean_size": 48.4}, "B2GP-PLYP-D3(BJ) against ωB97M-V": {"on_each_member's_sign": {"agree": 4, "disagree": 0}, "on_each_pair's_order": {"agree": 3, "disagree": 0, "too_close_to_tell": 3}, "mean_difference": 0.175, "mean_absolute_difference_as_percent_of_the_mean_size": 5.2, "mean_absolute_difference_in_changes_between_members_as_percent_of_their_mean_size": 23.7}, "CCSD(T) against ωB97M-V": {"on_each_member's_sign": {"agree": 4, "disagree": 0}, "on_each_pair's_order": {"agree": 3, "disagree": 2, "too_close_to_tell": 1}, "mean_difference": 0.01, "mean_absolute_difference_as_percent_of_the_mean_size": 3.0, "mean_absolute_difference_in_changes_between_members_as_percent_of_their_mean_size": 42.9}}}, {"quantity": "the peak of the total cross section for ionisation by electrons, in Å²", "methods_and_checks": ["The binary-encounter-Bethe (BEB) model, on PySCF's Hartree–Fock orbitals with its threshold moved to DFT's ionisation energy, or on G₀W₀'s levels from ωB97X-D3(BJ). Both have core potentials beyond Ne. On 1 measured peak cross section of a transition metal's compound, BEB on Hartree–Fock's levels is off by 0.30 Å² (2.0%), but that is too few to judge."], "members": [{"member": "PtOF (X = F)", "note": "The methods disagree on the spin of PtOF: the doublet is lower in r²SCAN-D4, by up to 0.22 eV. The relaxed PtOF is taken as the quartet in every method.", "BEB on Hartree–Fock's levels": 7.41, "BEB on G₀W₀'s levels": 8.56}, {"member": "PtOCl (X = Cl)", "note": "The methods disagree on the spin of PtOCl: the quartet is lower in ωB97M-V, by up to 0.03 eV. The relaxed PtOCl is taken as the doublet in every method. In ωB97M-V, PtOCl is a mixture of spins (⟨S²⟩ is 0.93, against 0.75 for a pure doublet), and no energy is corrected for that.", "BEB on Hartree–Fock's levels": 9.31, "BEB on G₀W₀'s levels": 10.5}, {"member": "PtOBr (X = Br)", "note": "The methods disagree on the spin of PtOBr: the quartet is lower in ωB97M-V, by up to 0.02 eV. The relaxed PtOBr is taken as the doublet in every method. In ωB97M-V, PtOBr is a mixture of spins (⟨S²⟩ is 0.93, against 0.75 for a pure doublet), and no energy is corrected for that.", "BEB on Hartree–Fock's levels": 10.0, "BEB on G₀W₀'s levels": 11.4}, {"member": "PtO(OH) (X = OH, hydroxo)", "note": "In the reference determinant of CCSD(T), PtO(OH) is a mixture of spins (⟨S²⟩ is 0.99, against 0.75 for a pure doublet), which makes CCSD(T) and B2GP-PLYP-D3(BJ) less sure.", "BEB on Hartree–Fock's levels": 8.07, "BEB on G₀W₀'s levels": 9.43}], "agreement": {"BEB on G₀W₀'s levels against BEB on Hartree–Fock's levels": {"on_each_member's_sign": {"agree": 4, "disagree": 0}, "on_each_pair's_order": {"agree": 6, "disagree": 0}, "mean_difference": 1.27, "mean_absolute_difference_as_percent_of_the_mean_size": 14.7, "mean_absolute_difference_in_changes_between_members_as_percent_of_their_mean_size": 10.2}}}, {"quantity": "the mean static electronic polarisability, in Å³", "methods_and_checks": ["ωB97M-V without its VV10 term, in PySCF, with all electrons in x2c-TZVPPall and diffuse functions. The polarisability is the electronic part alone, from the dipole in small static fields. The check that follows covers only the members that are marked as within it. On 16 measured polarisabilities (of hydrides, halides, three metallocenes and OsO4), ωB97M-V is off by a mean of 0.31 Å³ (3.6%), which passes the limit of 6% that was set beforehand, as do its trends."], "members": [{"member": "PtOF (X = F)", "note": "The methods disagree on the spin of PtOF: the doublet is lower in r²SCAN-D4, by up to 0.22 eV. The relaxed PtOF is taken as the quartet in every method.", "ωB97M-V": 5.58}, {"member": "PtOCl (X = Cl)", "note": "The methods disagree on the spin of PtOCl: the quartet is lower in ωB97M-V, by up to 0.03 eV. The relaxed PtOCl is taken as the doublet in every method. In ωB97M-V, PtOCl is a mixture of spins (⟨S²⟩ is 0.93, against 0.75 for a pure doublet), and no energy is corrected for that.", "ωB97M-V": 8.3}, {"member": "PtOBr (X = Br)", "note": "The methods disagree on the spin of PtOBr: the quartet is lower in ωB97M-V, by up to 0.02 eV. The relaxed PtOBr is taken as the doublet in every method. In ωB97M-V, PtOBr is a mixture of spins (⟨S²⟩ is 0.93, against 0.75 for a pure doublet), and no energy is corrected for that.", "ωB97M-V": 9.56}, {"member": "PtO(OH) (X = OH, hydroxo)", "note": "In the reference determinant of CCSD(T), PtO(OH) is a mixture of spins (⟨S²⟩ is 0.99, against 0.75 for a pure doublet), which makes CCSD(T) and B2GP-PLYP-D3(BJ) less sure.", "ωB97M-V": 6.73}]}]}